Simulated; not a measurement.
{"formula": "Zr4CoZn", "space_group": "P4/mcc", "property": "relaxed structure and formation energy", "method": {"name": "r²SCAN", "program": "dft", "known_error": "On magnetic metals in our tests, it missed measured formation enthalpies by 0.08 eV per atom and volumes by 2% on average. Its competing phases and elements may have used any of our builds. Put on one zero, their energies agreed within 0.13 meV per atom in nine of ten, but about one magnetic run in fifty ended in another state."}, "notes": ["A learned potential took the relaxation's first steps, and DFT finished it. No distortion of lower symmetry was looked for, except any that an order of spins or orbitals brings, so the crystal may be unstable against one.", "The hull is built from a list of measured and predicted phases of these elements, in the same method. Most of those were relaxed by a learned potential and then loosely by DFT, which in a few left the potential's cell as it was.", "In our tests the cohesive energies of 22 transition metals missed by 0.4 eV per atom on average, and a compound carries its elements' errors in proportion.", "The states at the Fermi level are averaged over about 0.1 eV.", "The formation energy is relative to ω-Zr (lower in r²SCAN than its usual form), ferromagnetic fcc Co (lower in r²SCAN than its usual form) and hcp Zn.", "Our list of phases has no other structure of this formula, so none was compared.", "r²SCAN puts the magnetic metals Cr, Fe and Co too low in energy beside many of their compounds, so one that has been made can seem unstable, most of all where that element is among its competing phases. In our tests, the formation energies of CoSb, Co₂P, Zr₂Co, HfCo₂, FeGe, FeSi and Cr₃Si lay about 0.1 to 0.2 eV per atom above measured ones, but those of Pt's alloys with Cr or Fe (CrPt₃, FePt, FePt₃ and Fe₃Pt) lay about as far below."], "caution": "Some of these results are doubtful; see the notes after them.", "values": {"formation_energy_eV_per_atom": -0.167, "energy_above_hull_meV_per_atom": 46, "cohesive_energy_eV_per_atom": 4.99, "band_gap_eV": 0.0, "states_at_fermi_level_per_eV_per_atom": 1.31, "unenhanced_sommerfeld_coefficient_mJ_per_K2_per_mol_of_atoms": 3.08, "density_g_per_cm3": 7.03, "volume_Å3_per_atom": 19.27, "magnetic_order": "ferromagnetic", "kind_of_order_is_decided_in_this_method": false, "net_moment_μB_per_formula_unit": 0.53, "dimensions_of_bonding": 3, "is_polar": false, "nearest_neighbours_Å": {"Co–Co": 2.67, "Zn–Zn": 2.67, "Zr–Co": 2.71}, "neighbours": {"Zr": "2 Co at 2.71 Å, 2 Zn at 2.90 Å and 11 Zr at 3.03 to 3.64 Å", "Co": "2 Co at 2.67 Å and 8 Zr at 2.71 Å", "Zn": "2 Zn at 2.67 Å and 8 Zr at 2.90 Å"}, "lowest_mixture_of_other_formulas": [{"formula": "ZrCo", "space_group": "Pm-3m", "share_of_atoms": 0.333, "formation_energy_eV_per_atom": -0.318, "structure_is_from": "the Materials Project"}, {"formula": "ZrZn", "space_group": "Pm-3m", "share_of_atoms": 0.333, "formation_energy_eV_per_atom": -0.322, "structure_is_from": "the Materials Project"}, {"formula": "Zr", "share_of_atoms": 0.333}], "energy_above_that_mixture_meV_per_atom": 46}, "structure": {"cell": {"a": 6.576, "c": 5.346}, "sites": [["Zr", "8m", 0.1498, 0.3248, 0], ["Co", "2a", 0, 0, 0.25], ["Zn", "2c", 0.5, 0.5, 0.25]], "relaxed_in": "r²SCAN", "before_relaxation": {"source": "a calculated one from the Alexandria database", "space_group": "P4/mcc", "cell": {"a": 6.617, "c": 5.324}, "sites": [["Zr", "8m", 0.1492, 0.3257, 0], ["Co", "2a", 0, 0, 0.25], ["Zn", "2c", 0.5, 0.5, 0.25]]}}, "notes_on_the_results": {"notes": ["In a separate calculation of its elastic constants at 0 K, a strain lowered the structure's energy, so it came out mechanically unstable. These values are for it undistorted.", "The relaxed crystal is itself among the listed phases, one from Alexandria.", "The magnetic order is undecided, since the lowest states are too close to rank with confidence. DFT often gives a metal weak moments that the real one lacks, so this one's may not be real."]}, "run_times": {"relaxation_and_ground_state": ["The learned potential PET-OMat, first guess at the structure, which DFT may not use (12 atoms): 10 s on 4 vCPUs (AMD EPYC).", "r²SCAN single point, 7 runs (12 atoms): from 10 s (180 k-points, light settings) to 38 s (250 k-points, spin-polarised, light settings) on 4 vCPUs (AMD EPYC), summing to 2.7 min.", "r²SCAN single point, 8 runs (spin-polarised): from 18 s (12 atoms, 384 k-points) to 50 s (24 atoms, 192 k-points) on 16 vCPUs (AMD EPYC), summing to 4.1 min.", "r²SCAN relaxation, 5 runs: from 14 s (12 atoms, 160 k-points, 5 steps) to 79 s (24 atoms, 5×5×5 k-mesh, spin-polarised, 5 steps) on 16 vCPUs (AMD EPYC), summing to 2.9 min.", "r²SCAN single point (12 atoms, 180 k-points, spin-polarised, light settings): 2.5 min on 4 vCPUs (AMD EPYC).", "r²SCAN single point, 2 runs (24 atoms, spin-polarised, light settings): 56 s (90 k-points) and 84 s (128 k-points) on 16 vCPUs (AMD EPYC).", "r²SCAN single point with band energies (12 atoms, 384 k-points, bands at 100 k-points, spin-polarised): 26 s on 16 vCPUs (AMD EPYC).", "Together these used 3.0 vCPU-hours."]}}